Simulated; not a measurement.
{"material": "amorphous Zn₇₁Ga₂₉ oxide", "family": "amorphous oxide semiconductors", "design": {"base": "Zn", "second": "Ga", "second_percent": 29, "third": null, "third_percent": 0, "fourth": null, "fourth_percent": 0}, "nominal_atomic_percent": {"Ga": 13.52, "O": 53.38, "Zn": 33.1}, "method": "The learned potential PET-MAD-S 1.6 cooled 6 melts of about 103 atoms (starting temperature 3000 to 3300 K) at 65 to 200 K/ps, with its pressure corrected to DFT's, to 45% of their starting temperature, and then to 300 K in a few ps. r²SCAN+rVV10 then relaxed each glass's atoms and volume at 0 K. Springs kept the hot anions from pairing. So fast a quench leaves more disorder than a real glass has, and the composition may really crystallise or unmix. VASP then calculated the cells in r²SCAN+rVV10 at one k-point, without spin. A cell counts as relaxed if no force is over 0.15 eV/Å. A learned potential proposes how the ions follow a strain or a field, and directions in which it slides are pinned. That can leave one cell's modulus a fifth too high. The moduli are Voigt's averages, an upper bound. Neighbours are counted within 1.32 times the cation's usual distance to its three nearest anions, and their means are over the cations. The mean bond length averages each kind of bond's median. The formation energy is from the elements' crystals and molecules, whose runs had their own cutoff and k-meshes, with no correction. The electrons' responses are plain r²SCAN's. ε∞ is from our DFT code, by perturbation theory on a 3×3×3 mesh, with the cells as VASP had relaxed them. The ions' part of κ is VASP's, with Born charges from a finite field at one k-point. The spectrum is VASP's, of independent electrons on a 3×3×3 mesh, with the empty bands raised by HSE06's shift. Tauc's line is fitted where α is 30,000 to 200,000 per cm, and no gap is given where it ends well below the cells' lowest transitions. The index is at 633 nm, from our DFT code's ε∞, with that spectrum's dispersion.", "check_against_measurements": {"summary": "Against measurements on dense films and bulk glasses of oxides and oxynitrides, this method's mean error, and its root-mean-square error in a change, were: density 1% low and 5% (45 cases); Young's modulus 18% low and 21% (29 cases); index 1% high and 3% (34 cases); dielectric constant κ 3% low and 37% (76 cases); Tauc gap 13% low and 23% (31 cases, and 1 with no value). Over amorphous materials of all sorts, they were 1% high and 2% for 50 bond lengths, and 1% high and 13% for 53 coordination numbers. No formation energy or thermal conductivity was compared. Those cases had ε∞ from VASP's finite field at one k-point, so the index and κ with our DFT code's ε∞ haven't been compared with measurements.", "properties": {"density": {"bar": "met", "least_change_taken_as_resolved": "12%"}, "Young's modulus": {"bar": "missed, with an error in a change of 21% (23% among films), against a bar of 11% and 64% for predicting no change", "least_change_taken_as_resolved": "26%"}, "refractive index": {"bar": "missed, with an error in a change of 4.1% among films, against a bar of 3.5% and 19% for predicting no change", "least_change_taken_as_resolved": "7%"}, "dielectric constant κ": {"bar": "missed, with an error in a change of 37% (45% among films), against a bar of 15% and 90% for predicting no change", "least_change_taken_as_resolved": "57%"}, "mean bond length": {"bar": "missed, with an error in a change of 2.7% among films, against a bar of 2% and 22% for predicting no change", "least_change_taken_as_resolved": "4%"}, "mean coordination number": {"bar": "missed, with an error in a change of 13% (15% among films), against a bar of 10% and 69% for predicting no change", "least_change_taken_as_resolved": "17%"}}}, "density_g_per_cm3": {"mean": 5.377, "standard_error": 0.037, "cells": 6}, "youngs_modulus_gpa": {"mean": 89.814, "standard_error": 3.156, "cells": 6}, "refractive_index": {"mean": 2.028, "standard_error": 0.008, "cells": 4}, "static_dielectric_constant": {"mean": 12.422, "standard_error": 0.234, "cells": 4}, "mean_coordination": {"mean": 4.184, "standard_error": 0.015, "cells": 6}, "mean_bond_length_angstrom": {"mean": 1.952, "standard_error": 0.003, "cells": 6}, "formation_energy_ev_per_atom": {"mean": -1.694, "standard_error": 0.003, "cells": 6}, "reuss_lower_bound_on_youngs_modulus_gpa": 63.388, "neighbours": {"Ga": {"O": {"number": 4.274, "median_distance_angstrom": 1.869}}, "O": {"Ga": {"number": 1.088, "median_distance_angstrom": 1.869}, "Zn": {"number": 2.564, "median_distance_angstrom": 1.987}}, "Zn": {"O": {"number": 4.147, "median_distance_angstrom": 1.987}}}, "notes_on_the_results": {"remarks": ["1 of the 6 melts showed Bragg peaks at first, and ended amorphous only when cooled again, faster.", "HSE06's highest filled and lowest empty levels at Γ, which may be a defect's, lie 2.69, 2.74, 2.85, 2.71 eV apart in the cells. It puts the six levels on each side of the gap 1.29 eV further apart, on average, than r²SCAN does.", "No Tauc gap is given, since the fitted line ends below the cells' lowest transitions.", "The cells' own indices are 2.042, 2.040, 2.008, 2.023, and those cells' mean density is 5.353 g/cm³."]}, "run_times": ["r²SCAN response to a field in our DFT code, 4 runs (103 atoms): 25 to 29 s each on one H100."]}